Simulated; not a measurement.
{"formula": "CaPd7Te2", "space_group": "I4/mmm", "property": "Bader charges", "method": {"name": "r²SCAN, with Bader's analysis of the density", "program": "our DFT code", "known_error": "In our tests on over 100 crystals, our DFT code's and VASP's mean charges of an element differed by 0.01 e in the median, and by about 0.3 e at most, in perchlorates, where our DFT code's match a calculation with all the electrons."}, "notes": ["Sites are numbered by element in the order of the structure's list, and are given only where an element's atoms differ by 0.05 e or more.", "A Bader charge is not an oxidation state: in a salt it's usually smaller, and in an alloy it also counts how the atoms share the space.", "Our own script averages the atoms' charges, and gives any maximum of the density on a bond between two like atoms of a non-metal or metalloid to those atoms.", "Electrons between the atoms, as in an electride, count as an atom's unless the density has a maximum there.", "The values leave out spin–orbit coupling."], "values": {"mean_charges_e": {"Ca": 1.35, "Pd": -0.28, "Te": 0.3}, "charges_of_unlike_sites_e": {"Pd1": -0.45, "Pd2": -0.11, "Pd3": -0.32}, "mean_basin_volumes_Å3": {"Ca": 11.6, "Pd": 19.3, "Te": 20.4}}, "structure": {"cell": {"a": 4.211, "c": 21.193}, "sites": [["Ca", "2a", 0, 0, 0], ["Pd", "2b", 0, 0, 0.5], ["Pd", "4d", 0, 0.5, 0.25], ["Pd", "8g", 0, 0.5, 0.0949], ["Te", "4e", 0, 0, 0.3299]], "relaxed_in": "r²SCAN", "starting_structure": "a calculated one from the Alexandria database"}, "ground_state": {"method": "r²SCAN", "program": "our DFT code", "energy_above_hull_meV_per_atom": 116, "magnetic_order": "none"}, "run_times": {"this_property": ["Our DFT code, r²SCAN single point with Bader charges (10 atoms, 576 k-points): 67 s on 4 vCPUs (Intel Xeon)."]}}